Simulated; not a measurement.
{"formula": "Ti3W", "space_group": "Fm-3m", "property": "dilute substitutional solute", "of": {"solute": "Zr"}, "method": {"name": "r²SCAN supercell, relaxed in a fixed cell and corrected for its strain", "program": "dft", "known_error": "In pure non-magnetic metals, plain r²SCAN missed 22 measured heats of solution by 0.13 eV on average and up to 0.5, 32 changes of volume by 0.6 Å³ and up to 3.8, with transition metals' the worst, and 18 bindings with a vacancy by 0.07 eV and up to 0.2, and all three heats at saturation were 0.3 to 0.7 eV too high; no compound was checked; no magnet was checked in this functional."}, "notes": ["Those differ slightly, which adds to the error of any difference between the runs, and can by itself fail a check.", "One atom of Zr took the place of one of W or Ti in a ferromagnetic supercell of 64 atoms that repeats every 11.1 Å, and the atoms were relaxed in the fixed cell. Each of three unlike sites was calculated.", "No site between the atoms was calculated. Each relaxation kept its starting symmetry, so a lower form with less would have been missed. Zero-point motion and the entropy of vibrations are left out.", "An element's sites are numbered in the order in which the structure lists them.", "The values leave out spin–orbit coupling.", "The remaining notes are on the crystal's structure and ground state.", "r²SCAN can give a metal moments that are too large, or that the real one lacks, and can choose the wrong order."], "values": {"replaces": "W", "heat_of_solution_from_its_element_eV": 0.24, "chemical_potential_of_the_replaced_atom_for_that_heat_from_its_element_eV": -0.11, "heat_of_solution_at_saturation_eV": 0.43, "change_of_volume_Å3_per_solute_atom": 10.0}, "structure": {"cell": {"a": 6.418}, "sites": [["Ti", "4a", 0, 0, 0], ["Ti", "8c", 0.25, 0.25, 0.25], ["W", "4b", 0.5, 0.5, 0.5]], "relaxed_in": "r²SCAN", "starting_structure": "an ordered model of a disordered alloy, made by putting other elements into a structure from the Materials Project or the Crystallography Open Database and relaxing it with the learned potential PET-OMat"}, "ground_state": {"method": "r²SCAN", "program": "dft", "energy_above_hull_meV_per_atom": 81, "magnetic_order": "ferromagnetic"}, "notes_on_the_results": {"notes": ["Its heat of solution on W is 0.24 eV, counted from ω-Zr (space group P6/mmm, lower in r²SCAN than its usual form). That is for the growth of the host that favours the solute most, with a chemical potential, counted from the element at 0 K, of −0.11 eV for W, in equilibrium with elemental Ti. It would be 0.31 eV on Ti2 and 0.36 eV on Ti1, in the growth that favours each. At saturation the heat on W is 0.43 eV, with chemical potentials, counted from the elements at 0 K, of −0.19 eV for Zr and −0.11 eV for W, in equilibrium with elemental Ti and solid ZrW₂ from the Materials Project. The higher that is, the less dissolves. The host lies 81 meV per atom above its competing phases, which set the chemical potentials. Its own atoms' are on average that much higher, and one element's may be several times that, which would shift the heats.", "Relaxing moves the nearest atoms: 14 Ti by 0.01 to 0.15 Å outwards. By the cell's stress and the host's bulk modulus, each atom of Zr would swell the crystal by 10.0 Å³, or 60% of a mean atom's volume. For the fixed cell's strain, 0.03 eV has been taken off its energy there. For so large a misfit, larger cells changed the heats by up to 0.2 eV in our tests. The Zr has next to no moment. It changes the crystal's net moment by +0.36 μB.", "The remaining notes are on the crystal's structure and ground state.", "Another structure of this formula, one from Alexandria in space group P2_1/m, lies 12 meV per atom below the crystal."]}, "run_times": {"this_property": ["Choice of a supercell: 2 s on 16 vCPUs (AMD EPYC).", "r²SCAN single point, 3 runs (4 atoms, 3,456 k-points, spin-polarised): 10 to 15 s each on 4 vCPUs (AMD EPYC), summing to 37 s.", "r²SCAN single point, 8 runs (64 atoms, spin-polarised): from 35 s (3×3×3 k-mesh) to 5.7 min (6×6×6 k-mesh) on 16 vCPUs (AMD EPYC), summing to 15 min.", "r²SCAN relaxation in a fixed cell, 6 runs (64 atoms, 3×3×3 k-mesh, spin-polarised): from 45 s (3 steps) to 3.0 min (6 steps) on 16 vCPUs (AMD EPYC), summing to 9.2 min.", "r²SCAN single point (64 atoms, 3×3×3 k-mesh, spin-polarised): 76 s on 16 vCPUs (AMD EPYC).", "Together these used 6.8 vCPU-hours.", "Its runs, timed or not, include those on the perfect crystal, but not any shared ones behind its elements' energies and its competing phases."]}}